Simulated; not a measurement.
{"formula": "Ba3FeO5", "space_group": "Pnma", "property": "orbital make-up of the electronic states", "method": {"name": "r²SCAN+U (U = 2.5 eV on Fe), with Löwdin's projections of the states", "program": "our DFT code", "known_error": "In our tests on eleven compounds of Cr to Ni, VASP's U, which acts on other orbitals than our DFT code's, gave the d states 1 to 9 points more of the valence edge, in one made the lowest empty state another band's, and moved the d states' centre up by up to 0.4 eV and the anion's p down by up to 0.6 in the five where those were compared, while another choice of orbitals often changes a share by 10 to 60% of itself."}, "notes": ["Our DFT code projects the states on free atoms' orbitals, made orthogonal by Löwdin's method, and our own script averages over energy, so counts and shares are approximate.", "A shell's centre is the mean energy of the middle 80% of its filled states, over all its element's atoms, and its marks are the means around their 10% and 90% points. Its count includes its share of the bonds, so a formally empty shell has one too.", "What a shell has below the lowest energy that is counted, as in the 2s bands of N, O and F, is left out, so its count can be short.", "Energies are from the valence-band top, and states are counted down to −12 eV, or −17 for Ba 5p. A shell may have gaps between its marks, so its centre is a mean and needn't be a level. Weight in a distant band can pull a mark far out, and the centre too.", "The U lowers the filled states of the shell that it acts on and raises the empty ones, so these figures depend on its size.", "The shares of the highest filled and the lowest empty state are means over any states that are degenerate with them. Those within 0.3 eV can differ, since a flatter band nearby can outweigh that state.", "The rest of the states lies in shells that aren't named, such as most elements' outer s, or in no orbital, as between the atoms. Most metals' empty p shells aren't projected on, so their neighbours' counts and shares take in part of that weight.", "The empty d shell of Ba is projected on for the shares, and not for the counts.", "The d shell of Ba is wide enough to take in part of the neighbours' states, so its weight in the filled states can be too high.", "These states are calculated without spin–orbit coupling, which would split Ba 5p.", "The remaining notes are on the crystal's structure and ground state.", "Another structure of this formula, one from our own calculations in space group I422, lies 15 meV per atom below the crystal.", "A real form can lie above another if it is made at high pressure or temperature. DFT can also misrank two forms, as r²SCAN puts rutile above anatase, and hcp Co above bcc.", "In our tests on oxides, the gap in r²SCAN with a U missed measured ones by 0.5 eV on average, and was about as often too wide as too narrow.", "r²SCAN+U can choose the wrong magnetic order, or give one to a crystal that really has none."], "caution": "The crystal's structure or ground state is in some doubt; see the notes after the results.", "structure": {"cell": {"a": 10.433, "b": 8.344, "c": 7.263}, "sites": [["Ba", "4c", 0.0276, 0.25, 0.1235], ["Ba", "8d", 0.1823, 0.0266, 0.5762], ["Fe", "4c", 0.407, 0.25, 0.8007], ["O", "4c", 0.0032, 0.25, 0.4974], ["O", "4c", 0.2341, 0.25, 0.8401], ["O", "4c", 0.2824, 0.25, 0.3387], ["O", "8d", 0.0644, 0.5546, 0.2137]], "relaxed_in": "r²SCAN+U (U = 2.5 eV on Fe)", "starting_structure": "a calculated one from the Materials Project"}, "values": {"filled_shells": {"Ba 5p": {"electrons_per_atom": 5.9, "centre_eV": -11.38, "lower_mark_eV": -11.8, "upper_mark_eV": -10.5}, "Fe 3d": {"electrons_per_atom": 5.8, "centre_eV": -5.4, "lower_mark_eV": -6.8, "upper_mark_eV": -1.8}, "O 2p": {"electrons_per_atom": 5.2, "centre_eV": -2.31, "lower_mark_eV": -4.7, "upper_mark_eV": -0.4}}, "shares_within_0.3_eV_of_the_valence_band_top_percent": {"O 2p": 87, "Ba 5d": 7, "Fe 3d": 1, "the rest": 5}, "shares_within_0.3_eV_of_the_conduction_band_bottom_percent": {"O 2p": 59, "Fe 3d": 30, "Ba 5d": 5, "the rest": 6}, "shares_of_the_highest_filled_state_percent": {"O 2p": 88, "Ba 5d": 5, "Fe 3d": 2, "the rest": 5}, "shares_of_the_lowest_empty_state_percent": {"O 2p": 56, "Fe 3d": 31, "Ba 5d": 8, "the rest": 6}}, "ground_state": {"method": "r²SCAN+U", "program": "our DFT code", "energy_above_hull_meV_per_atom": 22, "magnetic_order": "antiferromagnetic"}, "notes_on_the_results": {"notes": ["The highest energy at which Ba 5p holds most of the states is −10.77 eV, and the next band begins 3.80 eV above that.", "The remaining notes are on the crystal's structure and ground state.", "The electrons with a U may settle in several states, and this is the lowest that a search found in this cell."]}, "run_times": {"this_property": ["Our DFT code, r²SCAN+U single point with density of states, 2 runs (72 atoms, 36 k-points, 175-point k-mesh for the density of states, spin-polarised): 14 min each on 16 vCPUs (AMD EPYC).", "Of these, the runs added for the analysis of the shells (methods run: r²SCAN+U) used 3.7 vCPU-hours.", "Of these, the runs added for the analysis of the band edges (methods run: r²SCAN+U) used 3.6 vCPU-hours.", "A calculation may also rest on runs that weren't added for it."]}}